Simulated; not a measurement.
{"formula": "Mn3Co", "space_group": "P4/mmm", "property": "orbital make-up of the electronic states", "method": {"name": "r²SCAN, with Löwdin's projections of the states", "program": "our DFT code", "known_error": "In our tests on 61 crystals, our DFT code and VASP agreed within 0.05 eV on a centre and 1 point on a share nine times in ten, but another choice of orbitals often changes a share by 10 to 60% of itself, and typically moves a centre by 0.1 eV, or by 0.3 for an early metal's d and 0.7 for a metal's p."}, "notes": ["Our DFT code projects the states on free atoms' orbitals, made orthogonal by Löwdin's method, and our own script averages over energy, so counts and shares are approximate.", "A shell's centre is the mean energy of the middle 80% of its filled states, over all its element's atoms, and its marks are the means around their 10% and 90% points. Its count includes its share of the bonds, so a formally empty shell has one too.", "Energies are from the Fermi level, and states are counted down to −12 eV. A shell may have gaps between its marks, so its centre is a mean and needn't be a level. Weight in a distant band can pull a mark far out, and the centre too.", "Densities of states are of both spins, and are converged to about 5%, except beside narrow peaks and in dips. Those at the Fermi level are averaged over about 0.1 eV, so beside a steep edge they take in its tail.", "The rest of the states lies in shells that aren't named, such as most elements' outer s, or in no orbital, as between the atoms. Most metals' empty p shells aren't projected on, so their neighbours' counts and shares take in part of that weight.", "The remaining notes are on the crystal's structure and ground state.", "r²SCAN puts the magnetic metals Cr, Fe and Co too low in energy beside many of their compounds, so one that has been made can seem unstable, most of all where that element is among its competing phases.", "r²SCAN can give a metal moments that are too large, or that the real one lacks, and can choose the wrong order.", "r²SCAN's large moments on Mn made several metals' volumes over 5% too large in our tests."], "caution": "The crystal's structure or ground state is in some doubt; see the notes after the results.", "values": {"filled_shells": {"Mn 3d": {"electrons_per_atom": 5.6, "centre_eV": -3.41, "lower_mark_eV": -4.9, "upper_mark_eV": -1.4}, "Co 3d": {"electrons_per_atom": 7.9, "centre_eV": -2.37, "lower_mark_eV": -4.4, "upper_mark_eV": -1.3}}, "states_at_the_fermi_level_per_eV_per_atom": 0.67, "mean_states_per_eV_per_atom_in_ranges_from_the_fermi_level": {"−1.5 to 0 eV": 0.67, "−0.3 to 0 eV": 0.46, "0 to 0.3 eV": 0.93, "0 to 1.5 eV": 1.2}, "shares_at_the_fermi_level_percent": {"Mn 3d": 68, "Co 3d": 8, "the rest": 23}, "states_at_the_fermi_level_per_eV_per_atom_of_its_element": {"Mn 3d": 0.61, "Co 3d": 0.22}}, "structure": {"cell": {"a": 4.049, "c": 3.153}, "sites": [["Mn", "1a", 0, 0, 0], ["Mn", "2e", 0, 0.5, 0.5], ["Co", "1c", 0.5, 0.5, 0]], "relaxed_in": "r²SCAN", "starting_structure": "a calculated one from the Alexandria database"}, "ground_state": {"method": "r²SCAN", "program": "our DFT code", "energy_above_hull_meV_per_atom": 73, "magnetic_order": "ferrimagnetic"}, "notes_on_the_results": {"notes": ["Within 1.5 eV of the Fermi level the density of states, per eV and atom and averaged over about 0.1 eV, is highest (1.84) at the lower end of that range. Within 1.5 eV of the Fermi level it is lowest (0.18) at −0.55 eV.", "The remaining notes are on the crystal's structure and ground state.", "The crystal's relaxation moved far from the starting structure.", "The crystal's relaxation began in space group Pmm2 with 4 atoms in the primitive cell, and ended within 0.03 Å of the higher symmetry of space group P4/mmm.", "Another structure of this formula, one from the Materials Project in space group Cmcm, lies 9 meV per atom below the crystal."]}, "run_times": {"this_property": ["Our DFT code, r²SCAN single point with density of states (4 atoms, 891 k-points, 5,376-point k-mesh for the density of states, spin-polarised): 46 s on 4 vCPUs (AMD EPYC)."]}}